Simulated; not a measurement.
{"formula": "La3Pt8Sn", "space_group": "R3m", "property": "electric field gradients and quadrupole couplings", "method": {"name": "r²SCAN", "program": "dft", "known_error": "These runs use's own PAW data, which differ from the ground state's."}, "notes": ["The gradients are for atoms at rest. Vzz is the tensor's principal value of largest size. A coupling is the size of eQVzz/h, for the isotope's tabulated quadrupole moment Q (Stone, IAEA, INDC(NDS)-0833, 2021). A site's number counts its element's sites in the structure's order.", "Spin–orbit coupling is left out, which can move the gradients at and beside Pt and Sn. In our tests it moved some heavy elements' by next to nothing, and Bi's in Bi₂Se₃ by over half.", "At La1, La2, La3 and Sn, a coarser mesh of k-points may change the gradient by up to a quarter, or by 0.04 × 10²¹ V/m² where it is small."], "structure": {"cell": {"a": 5.542, "c": 26.847}, "sites": [["La", "3a", 0, 0, 0], ["La", "3a", 0, 0, 0.1304], ["La", "3a", 0, 0, 0.5202], ["Pt", "3a", 0, 0, 0.3179], ["Pt", "3a", 0, 0, 0.8192], ["Pt", "9b", 0.1639, 0.8361, 0.4042], ["Pt", "9b", 0.1684, 0.8316, 0.9013], ["Sn", "3a", 0, 0, 0.6522]], "relaxed_in": "r²SCAN", "starting_structure": "a calculated one from the Alexandria database"}, "values": {"sites": {"La1": {"Vzz_1e21_V_per_m2": 5.6, "asymmetry": 0.0, "isotope": "139La", "quadrupole_coupling_size_MHz": 27.9, "highest_NQR_line_MHz": 5.98}, "La2": {"Vzz_1e21_V_per_m2": 1.64, "asymmetry": 0.0, "isotope": "139La", "quadrupole_coupling_size_MHz": 8.18, "highest_NQR_line_MHz": 1.75}, "La3": {"Vzz_1e21_V_per_m2": 3.85, "asymmetry": 0.0, "isotope": "139La", "quadrupole_coupling_size_MHz": 19.2, "highest_NQR_line_MHz": 4.11}, "Pt1": {"Vzz_1e21_V_per_m2": -23.3, "asymmetry": 0.0, "Vzz_axis": "along c"}, "Pt2": {"Vzz_1e21_V_per_m2": -22.0, "asymmetry": 0.0, "Vzz_axis": "along c"}, "Pt3": {"Vzz_1e21_V_per_m2": -21.6, "asymmetry": 0.33, "Vzz_axis": "at 36° to its shortest bond (to Pt)"}, "Pt4": {"Vzz_1e21_V_per_m2": -30.1, "asymmetry": 0.2, "Vzz_axis": "at 34° to its shortest bond (to Pt)"}, "Sn": {"Vzz_1e21_V_per_m2": -2.26, "asymmetry": 0.0}}}, "ground_state": {"method": "r²SCAN", "program": "dft", "energy_above_hull_meV_per_atom": 46, "magnetic_order": "none"}, "notes_on_the_results": {"notes": ["By Löwdin's projections in the DFT code, Pt1's d orbitals hold 8.99 electrons, and dxy + dx²−y² − (dxz + dyz)/2 − dz² is +0.08, with z along the axis of Vzz; Pt2's d orbitals hold 8.95 electrons, and dxy + dx²−y² − (dxz + dyz)/2 − dz² is +0.12, with z along the axis of Vzz; Pt4's d orbitals hold 8.96 electrons, and dxy + dx²−y² − (dxz + dyz)/2 − dz² is +0.10, with z along the axis of Vzz. These counts move charge from anions to cations, so they compare only between sites with like neighbours, and to about 0.03 electron. A positive imbalance makes Vzz more positive, but uneven p orbitals, which aren't counted, often outweigh it.", "The gradient at Pt1, Pt2, Pt3 and Pt4 is what is left of large parts that cancel.", "We haven't compared a gradient at Pt1, Pt2, Pt3 and Pt4 with measurement, so the known error doesn't cover it."]}, "run_times": {"this_property": ["r²SCAN single point with electric field gradients (12 atoms, 864 k-points): 3.6 min on 4 vCPUs (Intel Xeon).", "r²SCAN single point with electric field gradients on a coarser k-mesh as a check (12 atoms, 392 k-points): 32 s on 4 vCPUs (Intel Xeon).", "r²SCAN single point (12 atoms, 392 k-points): 56 s on 4 vCPUs (AMD EPYC).", "Together these used 20 vCPU-minutes."]}}